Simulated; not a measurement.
{"formula": "NbS3", "space_group": "Cmcm", "property": "one free layer's structure and bands, and the energy to peel it off the crystal", "method": {"name": "r²SCAN+rVV10", "program": "dft", "known_error": "In our tests its exfoliation energies lay within the wide scatter of measurements for three crystals and 35% under the one measurement for a fourth, and of gapless layers only graphene has been compared, whose work function it put 0.3 eV too low."}, "notes": ["The layer's values leave out spin–orbit coupling.", "The shortest contact between the crystal's layers is S–S.", "The layer was relaxed with about 14 Å of vacuum between its images, keeping its symmetry, and wasn't tested for distortions or unstable vibrations. Its cell is converged to about 0.3% by its stress, with any steps made between relaxations in fixed cells.", "The space group and the ground state are the bulk crystal's, as are the sizes of the errors in the later notes, though their warnings about the method hold for the layer too."], "caution": "Some of these results are doubtful; see the notes after them.", "structure": {"free_layer": {"layer_group_in_its_standard_setting": "pmmn", "cell": {"a": 3.343, "b": 4.914, "gamma": 90.0}, "columns": ["element", "x", "y", "height_Å"], "atoms": [["Nb", 0.25, 0.75, -1.441], ["Nb", 0.75, 0.25, 1.441], ["S", 0.75, 0.5183, -2.934], ["S", 0.75, 0.9817, -2.934], ["S", 0.25, 0.25, -0.448], ["S", 0.75, 0.75, 0.448], ["S", 0.25, 0.0183, 2.934], ["S", 0.25, 0.4817, 2.934]], "relaxed_in": "r²SCAN+rVV10"}, "bulk_crystal": {"cell": {"a": 4.906, "b": 17.895, "c": 3.348}, "sites": [["Nb", "4c", 0, 0.1688, 0.25], ["S", "4c", 0, 0.7255, 0.25], ["S", "8g", 0.2365, 0.913, 0.25]], "relaxed_in": "r²SCAN+rVV10", "starting_structure": "a calculated one from the Alexandria database"}}, "values": {"exfoliation_energy_meV_per_Å2": 23.5, "exfoliation_energy_meV_per_atom": 48, "exfoliation_energy_from_a_better_stacking_meV_per_Å2": 25.6, "layer_band_gap_eV": 0.0, "layer_states_at_fermi_level_per_eV_per_atom": 0.28, "layer_work_function_eV": 5.09, "layer_magnetic_order": "none", "layer_thickness_between_outermost_nuclei_Å": 5.87, "layer_strain_when_freed_percent": {"least": -0.2, "greatest": 0.2}, "layer_spacing_in_the_crystal_Å": 8.95, "shortest_contact_between_layers_Å": 3.54}, "ground_state": {"method": "r²SCAN+rVV10", "program": "dft", "energy_above_hull_meV_per_atom": 54, "magnetic_order": "none"}, "notes_on_the_results": {"notes": ["By an estimate from runs of rigid layers, the crystal would gain 2.1 meV/Å² by sliding its layers to another stacking.", "The remaining notes are on the crystal's structure and ground state.", "The crystal lies 54 meV per atom above another structure of this formula, one from the Materials Project in space group P2_1/m."]}, "run_times": {"this_property": ["r²SCAN+rVV10 single point, 25 runs (8 atoms): from 12 s (204 k-points, spin-polarised, cell with vacuum) to 35 s (1,632 k-points) on 16 vCPUs (AMD EPYC), summing to 9.8 min.", "r²SCAN+rVV10 single point, 2 runs (8 atoms, cell with vacuum): 17 s (187 k-points) and 19 s (204 k-points) on 4 vCPUs (AMD EPYC).", "r²SCAN+rVV10 relaxation in a fixed cell, 4 runs (8 atoms, 204 k-points, cell with vacuum): from 9 s (4 steps) to 14 s (5 steps) on 16 vCPUs (AMD EPYC), summing to 44 s.", "r²SCAN+rVV10 single point with band energies (8 atoms, 187 k-points, bands at 156 k-points, cell with vacuum): 11 s on 16 vCPUs (AMD EPYC).", "Together these used 2.9 vCPU-hours."]}}